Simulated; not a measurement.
{"formula": "Ba8As5I", "space_group": "I-4", "property": "orbital make-up of the electronic states", "method": {"name": "r²SCAN+rVV10, with Löwdin's projections of the states", "program": "our DFT code", "known_error": "In our tests on 61 crystals, our DFT code and VASP agreed within 0.05 eV on a centre and 1 point on a share nine times in ten, but another choice of orbitals often changes a share by 10 to 60% of itself, and typically moves a centre by 0.1 eV, or by 0.3 for an early metal's d and 0.7 for a metal's p."}, "notes": ["Our DFT code projects the states on free atoms' orbitals, made orthogonal by Löwdin's method, and our own script averages over energy, so counts and shares are approximate.", "A shell's centre is the mean energy of the middle 80% of its filled states, over all its element's atoms, and its marks are the means around their 10% and 90% points. Its count includes its share of the bonds, so a formally empty shell has one too.", "Energies are from the valence-band top, and states are counted down to −17 eV. A shell may have gaps between its marks, so its centre is a mean and needn't be a level. Weight in a distant band can pull a mark far out, and the centre too.", "The shares of the highest filled and the lowest empty state are means over any states that are degenerate with them. Those within 0.3 eV can differ, since a flatter band nearby can outweigh that state.", "The rest of the states lies in shells that aren't named, such as most elements' outer s, or in no orbital, as between the atoms. Most metals' empty p shells aren't projected on, so their neighbours' counts and shares take in part of that weight.", "The empty d shell of Ba is projected on for the shares, and not for the counts.", "The d shell of Ba is wide enough to take in part of the neighbours' states, so its weight in the filled states can be too high.", "These states are calculated without spin–orbit coupling, which would split Ba 5p and I 5p.", "The remaining notes are on the crystal's structure and ground state.", "The gap in r²SCAN+rVV10 is typically 20 to 30% too narrow, by our tests."], "structure": {"cell": {"a": 10.047, "c": 9.964}, "sites": [["Ba", "8g", 0.0667, 0.3095, 0.9334], ["Ba", "8g", 0.0803, 0.1633, 0.3097], ["As", "2a", 0, 0, 0], ["As", "8g", 0.1328, 0.2454, 0.6228], ["I", "2c", 0, 0.5, 0.25]], "relaxed_in": "r²SCAN+rVV10", "starting_structure": "a calculated one from the Alexandria database"}, "values": {"filled_shells": {"Ba 5p": {"electrons_per_atom": 6.0, "centre_eV": -13.22, "lower_mark_eV": -13.7, "upper_mark_eV": -12.8}, "As 4s": {"electrons_per_atom": 1.8, "centre_eV": -8.75, "lower_mark_eV": -9.6, "upper_mark_eV": -8.6}, "As 4p": {"electrons_per_atom": 5.0, "centre_eV": -0.81, "lower_mark_eV": -1.5, "upper_mark_eV": -0.3}, "I 5p": {"electrons_per_atom": 5.7, "centre_eV": -4.38, "lower_mark_eV": -4.4, "upper_mark_eV": -4.2}}, "shares_within_0.3_eV_of_the_valence_band_top_percent": {"As 4p": 75, "Ba 5d": 20, "the rest": 5}, "shares_within_0.3_eV_of_the_conduction_band_bottom_percent": {"Ba 5d": 90, "As 4p": 3, "As 4s": 1, "the rest": 5}, "shares_of_the_highest_filled_state_percent": {"As 4p": 83, "Ba 5d": 10, "I 5p": 1, "the rest": 5}, "shares_of_the_lowest_empty_state_percent": {"Ba 5d": 96, "As 4s": 1, "As 4p": 1, "the rest": 3}}, "ground_state": {"method": "r²SCAN+rVV10", "program": "our DFT code", "energy_above_hull_meV_per_atom": 0, "magnetic_order": "none"}, "notes_on_the_results": {"notes": ["The highest energy at which Ba 5p holds most of the states is −12.85 eV, and the next band begins 3.70 eV above that."]}, "run_times": {"this_property": ["Our DFT code, r²SCAN+rVV10 single point with density of states, 2 runs (14 atoms, 4×4×4 k-mesh, 8×8×8 k-mesh for the density of states): 2.1 to 2.5 min each on 16 vCPUs (Intel Xeon).", "Of these, the runs added for the analysis of the shells (methods run: r²SCAN+rVV10) used 33 vCPU-minutes.", "Of these, the runs added for the analysis of the band edges (methods run: r²SCAN+rVV10) used 40 vCPU-minutes.", "A calculation may also rest on runs that weren't added for it."]}}